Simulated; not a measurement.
{"formula": "Cs2HfMo3O12", "space_group": "C2/c", "property": "orbital make-up of the electronic states", "method": {"name": "r²SCAN, with Löwdin's projections of the states", "program": "our DFT code", "known_error": "In our tests on 61 crystals, our DFT code and VASP agreed within 0.05 eV on a centre and 1 point on a share nine times in ten, but another choice of orbitals often changes a share by 10 to 60% of itself, and typically moves a centre by 0.1 eV, or by 0.3 for an early metal's d and 0.7 for a metal's p."}, "notes": ["Our DFT code projects the states on free atoms' orbitals, made orthogonal by Löwdin's method, and our own script averages over energy, so counts and shares are approximate.", "A shell's centre is the mean energy of the middle 80% of its filled states, over all its element's atoms, and its marks are the means around their 10% and 90% points. Its count includes its share of the bonds, so a formally empty shell has one too.", "What a shell has below the lowest energy that is counted, as in the 2s bands of N, O and F, is left out, so its count can be short.", "Energies are from the valence-band top, and states are counted down to −12 eV, or −17 for Cs 5p. A shell may have gaps between its marks, so its centre is a mean and needn't be a level. Weight in a distant band can pull a mark far out, and the centre too.", "The shares of the highest filled and the lowest empty state are means over any states that are degenerate with them. Those within 0.3 eV can differ, since a flatter band nearby can outweigh that state.", "The rest of the states lies in shells that aren't named, such as most elements' outer s, or in no orbital, as between the atoms. Most metals' empty p shells aren't projected on, so their neighbours' counts and shares take in part of that weight.", "The empty d shell of Cs isn't projected on, so the other atoms' shares take in part of that weight.", "These states are calculated without spin–orbit coupling, which would split Cs 5p and Hf 5d.", "The remaining notes are on the crystal's structure and ground state.", "In a wide-gap oxide of Ti, V, Nb, Ta, Mo or W, the gap in r²SCAN is typically 0 to 15% below the measured edge of absorption, by our tests."], "structure": {"cell": {"a": 19.428, "b": 6.985, "c": 10.799, "beta": 105.45}, "sites": [["Cs", "8f", 0.1665, 0.4666, 0.0649], ["Hf", "4a", 0, 0, 0], ["Mo", "4e", 0, 0.6129, 0.25], ["Mo", "8f", 0.1305, 0.096, 0.32], ["O", "8f", 0.0105, 0.2407, 0.8928], ["O", "8f", 0.0741, 0.4688, 0.2691], ["O", "8f", 0.0764, 0.1395, 0.4316], ["O", "8f", 0.0807, 0.0983, 0.1514], ["O", "8f", 0.1657, 0.1305, 0.8534], ["O", "8f", 0.2032, 0.2476, 0.3469]], "relaxed_in": "r²SCAN", "starting_structure": "a measured one from the Crystallography Open Database"}, "values": {"filled_shells": {"Cs 5p": {"electrons_per_atom": 6.0, "centre_eV": -5.42, "lower_mark_eV": -5.5, "upper_mark_eV": -4.4}, "Hf 5d": {"electrons_per_atom": 1.6, "centre_eV": -3.02, "lower_mark_eV": -4.5, "upper_mark_eV": -1.3}, "Mo 4d": {"electrons_per_atom": 3.4, "centre_eV": -3.36, "lower_mark_eV": -4.4, "upper_mark_eV": -2.3}, "O 2p": {"electrons_per_atom": 4.8, "centre_eV": -1.72, "lower_mark_eV": -3.9, "upper_mark_eV": -0.2}}, "shares_within_0.3_eV_of_the_valence_band_top_percent": {"O 2p": 97, "the rest": 2}, "shares_within_0.3_eV_of_the_conduction_band_bottom_percent": {"Mo 4d": 51, "O 2p": 28, "Hf 5d": 15, "the rest": 5}, "shares_of_the_highest_filled_state_percent": {"O 2p": 98, "the rest": 2}, "shares_of_the_lowest_empty_state_percent": {"Mo 4d": 51, "O 2p": 23, "Hf 5d": 20, "the rest": 6}}, "ground_state": {"method": "r²SCAN", "program": "our DFT code", "energy_above_hull_meV_per_atom": 0, "magnetic_order": "none"}, "notes_on_the_results": {"notes": ["The highest energy at which Cs 5p holds most of the states is −5.27 eV, and the next band begins 0.55 eV above that.", "The remaining notes are on the crystal's structure and ground state.", "The crystal's relaxation began in space group Cc with 36 atoms in the primitive cell, and ended within 0.03 Å of the higher symmetry of space group C2/c."]}, "run_times": {"this_property": ["Our DFT code, r²SCAN single point with density of states (36 atoms, 48 k-points, 486-point k-mesh for the density of states): 5.2 min on 16 vCPUs (AMD EPYC)."]}}